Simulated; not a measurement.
{"formula": "ZnO", "space_group": "F-43m", "property": "point defect", "of": {"defect": "Tm on Zn's site"}, "method": {"name": "r²SCAN supercell at one k-point, searched from several starting structures in PBEsol, corrected for its size, and set against HSE06's band edges, with the 4f electrons of Tm held in the core, as many as Tm³⁺ has", "program": "VASP 6.6.1, with our DFT code for the band edges and the permittivity, and pydefect 0.10.1 for the correction", "known_error": "This sort of defect wasn't checked systematically, but donors' levels deeper than 0.1 eV were 0.4 eV from measured ones on average, and anion vacancies' 0.6 eV; any level at which the 4f shell of Tm gains or loses an electron is missing, and so is any charge that needs one; formation energies were 0.5 eV off for Schottky and Frenkel pairs, nearly all in halides, and a like calculation of neutral oxygen vacancies was 0.8 eV off."}, "notes": ["Charges from +1 to −1 were calculated, in a supercell of 54 atoms whose images lie 9.7 Å apart. There, at one mean-value k-point, away from Γ, VASP relaxed seven defect structures with PBEsol, and then, with r²SCAN, the best at each charge that the defect held. A relaxation stops, often at its first step in the second functional, once it is predicted to gain under 4 meV more in the first or 8 meV in the second, and that gain is counted. One that runs out of steps may have up to 50 meV left. The size correction (after Kumagai and Oba) uses a static permittivity of 9.3.", "The remaining notes are on the crystal's structure and ground state.", "A real form can lie above another if it is made at high pressure or temperature. DFT can also misrank two forms, as r²SCAN puts rutile above anatase, and hcp Co above bcc.", "The gap of an oxide of Zn, Cd, In or tetravalent Sn in r²SCAN is often half the real one."], "caution": "Some of these results are doubtful; see the notes after them.", "values": {"host_band_gap_eV": 2.4, "stable_charges": [1, 0], "further_charges_may_be_stable": true, "transition_levels": [{"charges": "+1/0", "above_valence_band_eV": 2.37, "below_conduction_band_eV": 0.03, "kind": "shallow donor"}], "formation_energy_with_fermi_level_at_valence_band_top_eV": {"+1": -1.25, "0": 1.12}, "formation_energy_with_fermi_level_in_mid_gap_eV": -0.05, "growth_for_these_energies": {"favours_the_defect": "most", "chemical_potentials_from_elements_at_0_K_eV": {"Tm": -5.16, "Zn": 0.0}, "in_equilibrium_with": ["elemental Zn", "solid Tm₂O₃ from the Materials Project"]}}, "structure": {"cell": {"a": 4.553}, "sites": [["Zn", "4a", 0, 0, 0], ["O", "4c", 0.25, 0.25, 0.25]], "relaxed_in": "r²SCAN", "starting_structure": "a calculated one from the Materials Project"}, "ground_state": {"method": "r²SCAN", "program": "our DFT code", "energy_above_hull_meV_per_atom": 9, "magnetic_order": "none"}, "notes_on_the_results": {"notes": ["Aligned by the mean electrostatic potential, HSE06's valence-band top lies 0.91 eV below r²SCAN's, and its conduction-band bottom 0.37 eV above r²SCAN's, whose gap is 1.13 eV with the supercell's settings. Unless it is said below, a deep level stays put while those edges move, so its depth changes by that edge's shift.", "The level (+1/0) is shallow: no deeper state of its electron was found by a search that began in PBEsol, and a hydrogen-like model with a calculated band mass of 0.19 free-electron masses binds it by roughly 0.031 eV.", "At a charge of +1, it has 4 O at 2.09 Å, where Zn had 4 O at 1.97 Å.", "The 4f electrons of Tm are held in the core, so any band edge, level or trapping that they would bring is left out. At a charge of −1 the extra electrons spread widely from each of the search's usual starting structures that settled in PBEsol, whose conduction band lies too low. So three distorted starting structures were relaxed again at a k-point where that band lies 0.97 eV higher. None gave a settled structure with those electrons localised in the gap. A DX centre isn't ruled out.", "O₂ is taken as no richer than at 1000 K and 1 bar, and all else is at 0 K. With the Fermi level less than 1.25 eV above the valence-band top its energy is below zero, so it would form until it had pushed the Fermi level back.", "Only the nearest neighbours are listed, so longer bonds may be left out. HSE06 often makes so wide a gap too narrow, by a few tenths of an eV or, in the widest, by over 2 eV, so levels may lie further from one edge or both than is given, and one just inside the true gap may be missed. The edges' error also passes into the formation energies of charged states, and of those with a shallow or localised carrier.", "The remaining notes are on the crystal's structure and ground state.", "The crystal lies 9 meV per atom above another structure of this formula, a measured one (COD 2300450) in space group P6_3mc."]}, "run_times": {"this_property": ["Our DFT code, r²SCAN single point (2 atoms, 7×7×7 k-mesh): 4 s on 4 vCPUs (AMD EPYC).", "Our DFT code, HSE06 single point (2 atoms, 9×9×9 k-mesh): 6 s on 16 vCPUs (AMD EPYC).", "Our DFT code, r²SCAN single point with band energies (2 atoms, 9×9×9 k-mesh, bands at 4 k-points): 6 s on 4 vCPUs (Intel Xeon).", "Our DFT code, r²SCAN DFPT Γ-point phonons, permittivity and Born charges with their ground state (2 atoms, 10×10×10 k-mesh, further k-points of its own for the field's response): 13 s on 4 vCPUs (AMD EPYC).", "pydefect, finite-size charge corrections, 6 runs: 2 to 3 s each on 4 vCPUs (AMD EPYC), summing to 13 s.", "Its runs, timed or not, include those on the perfect crystal, and any on an element, but not those behind its hull of competing phases."]}}